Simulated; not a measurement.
{"formula": "HfTiPdCu", "space_group": "P4mm", "property": "optical response and colour of a metal", "method": {"name": "r²SCAN", "program": "dft", "known_error": "In our tests on 21 metals, its reflectance near 633 nm missed the measured one by 4 percentage points in the median, but by 19 to 28 in copper, TiN and AuAl₂, and in an earlier test by 38 in VN."}, "notes": ["The spectrum is that of independent particles, without local fields or spin–orbit coupling. The free electrons' damping isn't calculated, but taken as 0.1 eV. The transitions between bands are smeared by 0.1 eV, and their lifetimes, which would smooth peaks and dips, are left out.", "A reflectance is a flat surface's at normal incidence, and the colour is that of its mirror reflection in daylight. They and ε are means over polarisations. The film is free-standing and has that mean ε, and the sunlight is AM1.5G. The sphere is far smaller than the wavelength, and a value for a range is a mean over photon energy. The dip is the lowest clear local minimum from 390 to 750 nm, and its place is only rough.", "r²SCAN puts the filled d bands of Cu too high, so any transitions from them begin too low, in a true metal by some tenths of an eV.", "The lowest plasmon is taken as the first energy at which ε₁ rises through zero with an ε₂ under 2, or under 5 if that zero is sharp. The strongest peak of energy loss can lie far higher. Over 8 eV ε₁ often grazes zero, so the plasmon can be many eV wide, and another zero could have counted. Its energy hasn't been tested against measurement."], "structure": {"cell": {"a": 3.229, "c": 6.174}, "sites": [["Hf", "1a", 0, 0, 0], ["Ti", "1b", 0.5, 0.5, 0.301], ["Pd", "1a", 0, 0, 0.5273], ["Cu", "1b", 0.5, 0.5, 0.7546]], "relaxed_in": "r²SCAN", "starting_structure": "a calculated one from the Alexandria database"}, "values": {"unscreened_plasma_energy_of_free_electrons_eV": 4.13, "least_unscreened_plasma_energy_over_polarisations_eV": 3.92, "polarisation_of_plasmon_and_onset": "none, as they are those of the mean ε", "lowest_plasmon_eV": 12.26, "interband_onset_eV": null, "reflectance_percent": {"450 nm": 54, "550 nm": 57, "633 nm": 51, "650 nm": 50}, "permittivity_at_633_nm": {"ε1": 6.3, "ε2": 21}, "dip_in_reflectance": {"wavelength_nm": 650, "reflectance_percent": 50}, "interband_ε2": {"0.5 eV": 16, "0.75 eV": 36, "1 eV": 47, "1.25 eV": 44, "1.5 eV": 25, "2 eV": 22, "3 eV": 13, "5 eV": 9.0}, "colour_CIELAB": {"L*": 80, "a*": -6, "b*": 2, "C*": 6}, "sunlight_absorbed_by_an_opaque_piece_percent": 42, "daylight_through_a_10_nm_film_percent": 17, "width_of_hyperbolic_range_eV": 0.0, "absorption_of_a_small_sphere_in_water_um2_per_um3": {"400 to 700 nm": 14, "700 to 1350 nm": 4.7}, "mean_interband_ε2_from_800_to_2500_nm": 37}, "ground_state": {"method": "r²SCAN", "program": "dft", "energy_above_hull_meV_per_atom": 40, "magnetic_order": "none"}, "notes_on_the_results": {"notes": ["The free electrons' plasma energy is 4.13 eV (4.2 across c and 3.9 along c). The mean ε₁ first rises through zero at 0.56 eV, but with an ε₂ of 29 that is too damped to count as a plasmon. The lowest zero that is sharp, or has little loss, is the plasmon at 12.26 eV.", "Up to 8 eV, the mean ε₂ of the transitions between bands has local peaks of 47 at 1.1 eV, 26 at 2.3 eV and 15 at 4.3 eV. It is already over 1 at 0.3 eV, the lowest energy that is looked at, so no onset is given. A clear window, in which it stays under 1 just above the plasmon, is looked for only where the plasmon lies under 5 eV.", "Between 0.5 and 5 eV, a small sphere of it in water absorbs with its most prominent peak at 3.67 eV, where its cross-section for each volume is 34 μm² per μm³ and ε is −0.69 + 8.9i for the polarisation that absorbs most. By 5 eV that cross-section has risen further, to 58. The sphere's plasmon needs ε₁ near −3.5 and a small ε₂.", "From 2.79 eV to 3.71 eV, ε₁ is negative for one polarisation and positive for another, and that is the widest of several such stretches. But to count as hyperbolic it has to be larger in size than ε₂ in both, and no such range is 0.05 eV wide. Within that stretch it comes nearest at 3.33 eV, where ε is −2.6 + 11i across c and 2.7 + 11i along c."]}, "run_times": {"this_property": ["r²SCAN single point with independent-particle optics (4 atoms, 968 k-points, 484-point k-mesh for the optics, 75 bands, k·p interpolation between the k-points): 48 s on 4 vCPUs (AMD EPYC)."]}}